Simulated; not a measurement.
{"formula": "SrCa2Ga", "space_group": "Cmcm", "property": "Bader charges", "method": {"name": "r²SCAN, with Bader's analysis of the density", "program": "our DFT code", "known_error": "In our tests on over 100 crystals, our DFT code's and VASP's mean charges of an element differed by 0.01 e in the median, and by about 0.3 e at most, in perchlorates, where our DFT code's match a calculation with all the electrons."}, "notes": ["A Bader charge is not an oxidation state: in a salt it's usually smaller, and in an alloy it also counts how the atoms share the space.", "Our own script averages the atoms' charges, and gives any maximum of the density on a bond between two like atoms of a non-metal or metalloid to those atoms.", "Electrons between the atoms, as in an electride, count as an atom's unless the density has a maximum there."], "caution": "The crystal's structure or ground state is in some doubt; see the notes after the results.", "structure": {"cell": {"a": 5.254, "b": 12.6, "c": 8.567}, "sites": [["Sr", "4c", 0, 0.0557, 0.25], ["Ca", "8f", 0, 0.3411, 0.0477], ["Ga", "4c", 0, 0.7942, 0.25]], "relaxed_in": "r²SCAN", "starting_structure": "a calculated one from the Alexandria database"}, "values": {"mean_charges_e": {"Sr": 1.14, "Ca": 0.93, "Ga": -3.0}, "mean_basin_volumes_Å3": {"Sr": 28.0, "Ca": 24.9, "Ga": 63.9}}, "ground_state": {"method": "r²SCAN", "program": "our DFT code", "energy_above_hull_meV_per_atom": 26, "magnetic_order": "ferromagnetic", "kind_of_order_is_decided_in_this_method": false}, "notes_on_the_results": {"notes": ["The remaining notes are on the crystal's structure and ground state.", "The magnetic order is undecided, since a rougher run with opposed spins, which are slight within the atomic spheres, ended near or below parallel spins and wasn't followed up. DFT often gives a metal weak moments that the real one lacks, so this one's may not be real."]}, "run_times": {"this_property": ["Our DFT code, r²SCAN single point with Bader charges, 2 runs (8 atoms, 320 k-points, spin-polarised): 38 to 45 s each on 16 vCPUs (AMD EPYC)."]}}